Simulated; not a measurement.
{"formula": "CaMnSn", "space_group": "P4/nmm", "property": "Mössbauer parameters", "of": {"nucleus": "119Sn"}, "method": {"name": "r²SCAN", "program": "dft", "known_error": "In our tests its isomer shifts missed 27 measured ones by 0.12 mm/s on average, and its splittings were typically a quarter off, and too large for tin(II)."}, "notes": ["The parameters are for atoms at rest. Velocities are for the γ ray of 23.87 keV. The splitting has the sign of eQVzz, for the excited level's tabulated quadrupole moment Q of −132 mb (Stone, IAEA, INDC(NDS)-0833, 2021).", "The hyperfine field rests on the calculated magnetic order, leaves out its orbital and dipolar parts, and isn't given as a value. At Sb in Pd₂MnSb it was 15% too large (Phys. Rev. C 13, OSTI 7362589).", "The isomer shift is against CaSnO₃ or SnO₂, from the density at the nucleus by a straight line that is fitted to the measured shifts of 27 sites. How well it ranks similar crystals hasn't been tested.", "Spin–orbit coupling is left out, which can move the gradients at and beside Sn. In our tests it moved some heavy elements' by next to nothing, and Bi's in Bi₂Se₃ by over half.", "The gradients are those of the magnetic state, whose order, uneven filling of the orbitals or slight distortion can give a site a gradient or an asymmetry that the structure's symmetry forbids.", "The remaining notes are on the crystal's structure and ground state.", "The ground state's two gaps alone don't show whether spin–orbit coupling has inverted the bands.", "r²SCAN can choose the wrong magnetic order, or give one to a crystal that really has none."], "caution": "The crystal's structure or ground state is in some doubt; see the notes after the results.", "values": {"sites": {"Sn": {"isomer_shift_mm_per_s": 1.74, "quadrupole_splitting_mm_per_s": -0.15, "Vzz_1e21_V_per_m2": 1.83, "asymmetry": 0, "Vzz_axis": "along c", "contact_hyperfine_field_T": null}}}, "structure": {"origin_choice": 2, "cell": {"a": 4.507, "c": 7.428}, "sites": [["Ca", "2c", 0.25, 0.25, 0.3267], ["Mn", "2a", 0.75, 0.25, 0], ["Sn", "2c", 0.25, 0.25, 0.7737]], "relaxed_in": "r²SCAN", "starting_structure": "a measured one from the Crystallography Open Database"}, "ground_state": {"method": "r²SCAN", "program": "dft", "energy_above_hull_meV_per_atom": 0, "magnetic_order": "antiferromagnetic"}, "notes_on_the_results": {"notes": ["At Sn the calculation gives a contact hyperfine field of zero.", "By Löwdin's projections, Sn's valence shell holds 1.49 s and 3.81 p electrons, of which the p orbital along the axis of Vzz holds 1.29 electrons, and the two across it 1.26 each on average. These counts move charge from anions to cations, so they compare only between sites with like neighbours, and to about 0.03 electron. In our tests an imbalance of under 0.2 electron followed the gradient poorly. In a few test crystals an s electron was worth about +3.6 mm/s of shift, and a p electron −0.4.", "The remaining notes are on the crystal's structure and ground state.", "Calculated moments can open a gap as narrow as this crystal's in one that is really a metal, as r²SCAN's do in TaSe₂, though a real gap may also be wider."]}, "run_times": {"this_property": ["r²SCAN single point with electric field gradients (12 atoms, 128 k-points, spin-polarised): 13 s on 4 vCPUs (AMD EPYC).", "r²SCAN single point (12 atoms, 128 k-points, spin-polarised): 26 s on 4 vCPUs (AMD EPYC).", "Together these used 2.6 vCPU-minutes."]}}